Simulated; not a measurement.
{"formula": "LaAgMo2O8", "space_group": "P-3m1", "property": "orbital make-up of the electronic states", "method": {"name": "r²SCAN, with Löwdin's projections of the states", "program": "our DFT code", "known_error": "In our tests on 61 crystals, our DFT code and VASP agreed within 0.05 eV on a centre and 1 point on a share nine times in ten, but another choice of orbitals often changes a share by 10 to 60% of itself, and typically moves a centre by 0.1 eV, or by 0.3 for an early metal's d and 0.7 for a metal's p."}, "notes": ["Our DFT code projects the states on free atoms' orbitals, made orthogonal by Löwdin's method, and our own script averages over energy, so counts and shares are approximate.", "A shell's centre is the mean energy of the middle 80% of its filled states, over all its element's atoms, and its marks are the means around their 10% and 90% points. Its count includes its share of the bonds, so a formally empty shell has one too.", "What a shell has below the lowest energy that is counted, as in the 2s bands of N, O and F, is left out, so its count can be short.", "Energies are from the valence-band top, and states are counted down to −12 eV. A shell may have gaps between its marks, so its centre is a mean and needn't be a level. Weight in a distant band can pull a mark far out, and the centre too.", "The shares of the highest filled and the lowest empty state are means over any states that are degenerate with them. Those within 0.3 eV can differ, since a flatter band nearby can outweigh that state.", "The rest of the states lies in shells that aren't named, such as most elements' outer s, or in no orbital, as between the atoms. Most metals' empty p shells aren't projected on, so their neighbours' counts and shares take in part of that weight.", "The d shell of La is wide enough to take in part of the neighbours' states, so its weight in the filled states can be too high.", "The f shell of La is empty in the free atom, so its count is mixed in from other states, and its weight in the filled states depends much on the projection.", "r²SCAN puts the empty f levels of La too low, so their share of the lowest empty states can be too high.", "The remaining notes are on the crystal's structure and ground state.", "r²SCAN puts Cu's and Ag's filled d levels too high, so such a compound's gap is typically 0.8 to 1.5 eV too narrow, and can close."], "caution": "The crystal's structure or ground state is in some doubt; see the notes after the results.", "values": {"filled_shells": {"Ag 4d": {"electrons_per_atom": 9.9, "centre_eV": -0.99, "lower_mark_eV": -2.6, "upper_mark_eV": 0.0}, "La 5d": {"electrons_per_atom": 1.0, "centre_eV": -3.4, "lower_mark_eV": -4.8, "upper_mark_eV": -1.5}, "La 4f": {"electrons_per_atom": 0.2, "centre_eV": -2.35, "lower_mark_eV": -4.1, "upper_mark_eV": -1.2}, "Mo 4d": {"electrons_per_atom": 3.4, "centre_eV": -4.17, "lower_mark_eV": -4.8, "upper_mark_eV": -3.2}, "O 2p": {"electrons_per_atom": 4.7, "centre_eV": -2.51, "lower_mark_eV": -4.5, "upper_mark_eV": -1.0}}, "shares_within_0.3_eV_of_the_valence_band_top_percent": {"Ag 4d": 59, "O 2p": 37, "Mo 4d": 1, "the rest": 2}, "shares_within_0.3_eV_of_the_conduction_band_bottom_percent": {"Mo 4d": 48, "O 2p": 25, "La 5d": 10, "La 4f": 3, "the rest": 15}, "shares_of_the_highest_filled_state_percent": {"Ag 4d": 59, "O 2p": 37, "Mo 4d": 1, "La 5d": 1, "the rest": 2}, "shares_of_the_lowest_empty_state_percent": {"Mo 4d": 45, "O 2p": 23, "La 5d": 10, "La 4f": 2, "the rest": 20}}, "structure": {"cell": {"a": 6.081, "c": 6.718}, "sites": [["Ag", "1a", 0, 0, 0], ["La", "1b", 0, 0, 0.5], ["Mo", "2d", "1/3", "2/3", 0.179], ["O", "2d", "1/3", "2/3", 0.9245], ["O", "6i", 0.1724, 0.8276, 0.2655]], "relaxed_in": "r²SCAN", "starting_structure": "a calculated one from the Alexandria database"}, "ground_state": {"method": "r²SCAN", "program": "our DFT code", "energy_above_hull_meV_per_atom": 100, "magnetic_order": "none"}, "notes_on_the_results": {"notes": ["The remaining notes are on the crystal's structure and ground state.", "The crystal lies 100 meV per atom above another structure of this formula, one from Alexandria in space group I-4."]}, "run_times": {"this_property": ["Our DFT code, r²SCAN single point with density of states (12 atoms, 100 k-points, 1,089-point k-mesh for the density of states): 13 s on 16 vCPUs (AMD EPYC)."]}}